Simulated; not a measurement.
{"formula": "Co7Ge4", "space_group": "P-6m2", "property": "plasma frequency and Fermi velocity", "method": {"name": "r²SCAN", "program": "The DFT code and BoltzTraP2 26.3.1", "known_error": "In our tests on 28 metals, its plasma frequencies missed the measured ones by 13% in the median and were mostly too high, most of all in the magnets Fe and FeSn, at 1.7 and 2.6 times the measured."}, "notes": ["BoltzTraP2 interpolated the bands from 351 irreducible k-points. The sums over the Fermi surface are at 300 K, without spin–orbit coupling, averaged over magnetic domains. The plasma frequency is Drude's, unscreened. All electrons are taken to have one mean free path λ, which isn't calculated. Correlations that make electrons heavier are left out.", "These are the figures of the magnetic order that is given, and can change much with that order.", "The remaining notes are on the crystal's structure and ground state.", "r²SCAN puts the magnetic metals Cr, Fe and Co too low in energy beside many of their compounds, so one that has been made can seem unstable, most of all where that element is among its competing phases.", "r²SCAN can give a metal moments that are too large, or that the real one lacks, and can choose the wrong order."], "caution": "The crystal's structure or ground state is in some doubt; see the notes after the results.", "values": {"plasma_frequency_eV": 2.46, "rms_fermi_velocity_1e5_m_per_s": 2.11, "resistivity_times_mean_free_path_1e-16_ohm_m2": 18.3, "lowest_plasma_frequency_eV": 1.97, "highest_plasma_frequency_eV": 2.67, "resistivity_times_mean_free_path_along_best_axis_1e-16_ohm_m2": 15.3, "resistivity_times_mean_free_path_along_worst_axis_1e-16_ohm_m2": 30.3}, "structure": {"cell": {"a": 3.963, "c": 9.906}, "sites": [["Co", "1a", 0, 0, 0], ["Co", "2h", "1/3", "2/3", 0.1284], ["Co", "2h", "1/3", "2/3", 0.3818], ["Co", "2i", "2/3", "1/3", 0.2651], ["Ge", "1e", "2/3", "1/3", 0], ["Ge", "1f", "2/3", "1/3", 0.5], ["Ge", "2g", 0, 0, 0.242]], "relaxed_in": "r²SCAN", "starting_structure": "a calculated one from the Alexandria database"}, "ground_state": {"method": "r²SCAN", "program": "dft", "energy_above_hull_meV_per_atom": 115, "magnetic_order": "antiferromagnetic", "kind_of_order_is_decided_in_this_method": false}, "notes_on_the_results": {"notes": ["The plasma frequency is 2.67 eV in the ab plane and 1.97 along c, with a root mean square of 2.46. On their own k-mesh, these sums have 0.63 states per eV and atom at the Fermi level.", "The resistivity times λ is 15.3 × 10⁻¹⁶ Ω m² in the ab plane and 30.3 along c, with a harmonic mean of 18.3.", "The remaining notes are on the crystal's structure and ground state.", "The magnetic order is undecided, since the lowest states are too close to rank with confidence.", "In its magnetic order, a distortion strains the crystal by up to 0.8% and shifts atoms by up to 0.03 Å, which is averaged out in the structure that is given."]}, "run_times": {"this_property": ["r²SCAN single point with band energies, 8 runs (22 atoms, 490 k-points, spin-polarised): from 1.9 min (bands at 60 k-points) to 3.5 min (bands at 176 k-points) on 16 vCPUs (AMD EPYC), summing to 22 min.", "BoltzTraP2, band interpolation and Boltzmann transport, 3 runs (22 atoms, 32 bands): from 5 s (60 irreducible k-points) to 6 s (351 irreducible k-points) on 4 vCPUs (Intel Xeon), summing to 17 s.", "Together these used 5.9 vCPU-hours."]}}